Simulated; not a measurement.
{"formula": "CaSc5In3", "space_group": "P6_3/mcm", "property": "magnetic moments under pressure", "method": {"name": "r²SCAN, from cells of slightly less and more volume with the shape and atoms relaxed, at 0 K", "program": "dft", "known_error": "In our tests of r²SCAN on three strongly magnetic metals, the net moment's fall with pressure was within 12% of the measured one in two of them, but three times too small in YFe₂, and in 29 crystals whose d ln m/d ln V was 1 or more, another meta-GGA found no magnetic order in half, and typically differed by a factor of two in the rest."}, "notes": ["The remaining notes are on the crystal's structure and ground state.", "r²SCAN can give a metal moments that are too large, or that the real one lacks, and can choose the wrong order."], "values": {"log_moment_slope_with_log_volume": 0.34, "hydrostatic_bulk_modulus_GPa": 61.8}, "structure": {"cell": {"a": 8.814, "c": 6.436}, "sites": [["Ca", "2b", 0, 0, 0], ["Sc", "4d", "1/3", "2/3", 0], ["Sc", "6g", 0.3364, 0, 0.25], ["In", "6g", 0.6631, 0, 0.25]], "relaxed_in": "r²SCAN", "starting_structure": "a calculated one from the Alexandria database"}, "ground_state": {"method": "r²SCAN", "program": "dft", "energy_above_hull_meV_per_atom": 37, "magnetic_order": "ferromagnetic"}, "notes_on_the_results": {"notes": ["With 2% less and more volume (steps of 0.02 in ln V), and the shape and atoms relaxed, in the same magnetic order, the pressure changes by +1.29 and −1.19 GPa, which is a bulk modulus of 61.8 GPa. Each 1% of volume changes a by 0.30% and c by 0.41%.", "The integral of the spin density's size, which is 0.26 μB per atom, changes by −0.63% when squeezed and by +0.72% when stretched, so d ln m/d ln V is 0.34. The net moment changes by −0.003 and +0.005 μB per formula unit."]}, "run_times": {"this_property": ["r²SCAN relaxation in a fixed cell, 5 runs (18 atoms, 288 k-points, spin-polarised): from 39 s (1 step) to 1.7 min (3 steps) on 16 vCPUs (Intel Xeon), summing to 5.3 min."]}}